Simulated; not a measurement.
{"formula": "Au5Sn4Sb", "space_group": "R-3m", "property": "orbital make-up of the electronic states", "method": {"name": "r²SCAN, with Löwdin's projections of the states", "program": "our DFT code", "known_error": "In our tests on 61 crystals, our DFT code and VASP agreed within 0.05 eV on a centre and 1 point on a share nine times in ten, but another choice of orbitals often changes a share by 10 to 60% of itself, and typically moves a centre by 0.1 eV, or by 0.3 for an early metal's d and 0.7 for a metal's p."}, "notes": ["Our DFT code projects the states on free atoms' orbitals, made orthogonal by Löwdin's method, and our own script averages over energy, so counts and shares are approximate.", "A shell's centre is the mean energy of the middle 80% of its filled states, over all its element's atoms, and its marks are the means around their 10% and 90% points. Its count includes its share of the bonds, so a formally empty shell has one too.", "Energies are from the Fermi level, and states are counted down to −12 eV, or −17 for Sn 5s, Sn 5p, Sb 5s and Sb 5p. A shell may have gaps between its marks, so its centre is a mean and needn't be a level. Weight in a distant band can pull a mark far out, and the centre too.", "Densities of states are of both spins, and are converged to about 5%, except beside narrow peaks and in dips. Those at the Fermi level are averaged over about 0.1 eV, so beside a steep edge they take in its tail.", "The rest of the states lies in shells that aren't named, such as most elements' outer s, or in no orbital, as between the atoms. Most metals' empty p shells aren't projected on, so their neighbours' counts and shares take in part of that weight.", "These states are calculated without spin–orbit coupling, which would split Au 5d, Sb 5p and Sn 5p."], "values": {"filled_shells": {"Au 5d": {"electrons_per_atom": 9.6, "centre_eV": -4.88, "lower_mark_eV": -5.9, "upper_mark_eV": -3.7}, "Sn 5s": {"electrons_per_atom": 1.7, "centre_eV": -7.0, "lower_mark_eV": -9.4, "upper_mark_eV": -1.7}, "Sn 5p": {"electrons_per_atom": 2.5, "centre_eV": -3.46, "lower_mark_eV": -6.8, "upper_mark_eV": -0.4}, "Sb 5s": {"electrons_per_atom": 1.8, "centre_eV": -9.26, "lower_mark_eV": -11.1, "upper_mark_eV": -2.6}, "Sb 5p": {"electrons_per_atom": 3.4, "centre_eV": -3.42, "lower_mark_eV": -6.4, "upper_mark_eV": -0.5}}, "states_at_the_fermi_level_per_eV_per_atom": 0.45, "mean_states_per_eV_per_atom_in_ranges_from_the_fermi_level": {"−1.5 to 0 eV": 0.41, "−0.3 to 0 eV": 0.43, "0 to 0.3 eV": 0.43, "0 to 1.5 eV": 0.43}, "shares_at_the_fermi_level_percent": {"Sn 5p": 54, "Sb 5p": 16, "Au 5d": 11, "Sn 5s": 7, "Sb 5s": 1, "the rest": 12}, "states_at_the_fermi_level_per_eV_per_atom_of_its_element": {"Au 5d": 0.1, "Sn 5s": 0.074, "Sn 5p": 0.61, "Sb 5s": 0.038, "Sb 5p": 0.71}}, "structure": {"cell": {"a": 4.104, "c": 47.374}, "sites": [["Au", "3a", 0, 0, 0], ["Au", "6c", 0, 0, 0.2002], ["Au", "6c", 0, 0, 0.3997], ["Sn", "6c", 0, 0, 0.1002], ["Sn", "6c", 0, 0, 0.3002], ["Sb", "3b", 0, 0, 0.5]], "relaxed_in": "r²SCAN", "starting_structure": "a calculated one from the Alexandria database"}, "ground_state": {"method": "r²SCAN", "program": "our DFT code", "energy_above_hull_meV_per_atom": 37, "magnetic_order": "none"}, "notes_on_the_results": {"notes": ["Within 1.5 eV of the Fermi level the density of states, per eV and atom and averaged over about 0.1 eV, is highest (0.46) at +1.15 eV. Within 1.5 eV of the Fermi level it is lowest (0.35) at −1.35 eV."]}, "run_times": {"this_property": ["Our DFT code, r²SCAN single point with density of states (10 atoms, 10×10×10 k-mesh, 19×19×19 k-mesh for the density of states): 72 s on 16 vCPUs (AMD EPYC)."]}}